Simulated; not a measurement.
{"material": "amorphous In₇₁Ga₂₃Sn₆ oxide", "family": "amorphous oxide semiconductors", "design": {"base": "In", "second": "Sn", "second_percent": 6, "third": "Ga", "third_percent": 23, "fourth": null, "fourth_percent": 0}, "nominal_atomic_percent": {"Ga": 9.09, "In": 28.06, "O": 60.47, "Sn": 2.37}, "method": "One cell of this glass, which learned potentials quenched from the melt and DFT then relaxed. One cell's values scatter about the glass's. Springs kept the hot anions from pairing. So fast a quench leaves more disorder than a real glass has, and the composition may really crystallise or unmix. VASP then calculated the cells in r²SCAN+rVV10 at one k-point, without spin. A cell counts as relaxed if no force is over 0.15 eV/Å. A learned potential proposes how the ions follow a strain or a field, and directions in which it slides are pinned. That can leave one cell's modulus a fifth too high. The moduli are Voigt's averages, an upper bound. Neighbours are counted within 1.32 times the cation's usual distance to its three nearest anions, and their means are over the cations. The mean bond length averages each kind of bond's median. The formation energy is from the elements' crystals and molecules, whose runs had their own cutoff and k-meshes, with no correction. The electrons' responses are plain r²SCAN's. ε∞ is from our DFT code, by perturbation theory on a 3×3×3 mesh, with the cells as VASP had relaxed them. The ions' part of κ is VASP's, with Born charges from a finite field at one k-point. The spectrum is VASP's, of independent electrons on a 3×3×3 mesh, with the empty bands raised by HSE06's shift. Tauc's line is fitted where α is 30,000 to 200,000 per cm, and no gap is given where it ends well below the cells' lowest transitions. The index is at 633 nm, from our DFT code's ε∞, with that spectrum's dispersion.", "check_against_measurements": {"summary": "Against measurements on dense films and bulk glasses of oxides and oxynitrides, this method's mean error, and its root-mean-square error in a change, were: density 1% low and 5% (45 cases); Young's modulus 18% low and 21% (29 cases); index 1% high and 3% (34 cases); dielectric constant κ 3% low and 37% (76 cases); Tauc gap 13% low and 23% (31 cases, and 1 with no value). Over amorphous materials of all sorts, they were 1% high and 2% for 50 bond lengths, and 1% high and 13% for 53 coordination numbers. No formation energy or thermal conductivity was compared. Those cases had ε∞ from VASP's finite field at one k-point, so the index and κ with our DFT code's ε∞ haven't been compared with measurements.", "properties": {"density": {"bar": "met", "least_change_taken_as_resolved": "12%"}, "Young's modulus": {"bar": "missed, with an error in a change of 21% (23% among films), against a bar of 11% and 64% for predicting no change", "least_change_taken_as_resolved": "26%"}, "refractive index": {"bar": "missed, with an error in a change of 4.1% among films, against a bar of 3.5% and 19% for predicting no change", "least_change_taken_as_resolved": "7%"}, "dielectric constant κ": {"bar": "missed, with an error in a change of 37% (45% among films), against a bar of 15% and 90% for predicting no change", "least_change_taken_as_resolved": "57%"}, "mean bond length": {"bar": "missed, with an error in a change of 2.7% among films, against a bar of 2% and 22% for predicting no change", "least_change_taken_as_resolved": "4%"}, "mean coordination number": {"bar": "missed, with an error in a change of 13% (15% among films), against a bar of 10% and 69% for predicting no change", "least_change_taken_as_resolved": "17%"}}}, "atoms_in_the_cell": {"Ga": 9, "In": 29, "O": 63, "Sn": 3}, "density_g_per_cm3": 6.557, "youngs_modulus_gpa": 125.961, "mean_coordination": 5.439, "mean_bond_length_angstrom": 2.104, "formation_energy_ev_per_atom": -1.823, "static_dielectric_constant": 13.582, "refractive_index": 2.139, "bulk_modulus_gpa": 112.854, "shear_modulus_gpa": 47.931, "electronic_dielectric_constant": 4.319, "hse06_gap_between_levels_at_gamma_ev": 2.311, "failures": [], "structure_from_the_learned_potential": {"cubic_cell_side_angstrom": 11.057, "positions_angstrom": {"Ga": [[8.458, 0.801, 6.167], [2.712, 6.905, 7.264], [8.506, 6.282, 3.757], [0.762, 10.949, 0.547], [1.068, 6.871, 4.547], [3.115, 3.835, 6.09], [5.228, 2.444, 1.13], [5.485, 2.04, 6.862], [8.628, 3.726, 5.924]], "In": [[6.103, 6.079, 7.483], [0.428, 1.276, 6.049], [3.161, 4.82, 2.896], [5.892, 4.956, 3.997], [9.643, 0.66, 2.938], [5.154, 7.792, 10.148], [0.136, 4.311, 2.796], [2.995, 7.31, 1.421], [9.563, 6.524, 6.904], [7.215, 0.322, 0.275], [10.573, 1.014, 9.197], [6.178, 9.782, 8.072], [3.78, 0.766, 9.718], [2.092, 9.283, 9.585], [4.014, 4.626, 9.473], [6.648, 8.332, 2.091], [10.458, 8.088, 1.991], [5.939, 11.049, 3.969], [0.398, 6.058, 10.709], [8.236, 4.315, 9.233], [0.083, 9.265, 7.076], [3.157, 1.839, 3.806], [4.026, 10.562, 1.692], [8.165, 9.082, 4.976], [3.505, 10.699, 6.708], [1.748, 3.274, 0.341], [6.408, 5.412, 0.672], [8.557, 8.296, 9.859], [1.469, 9.982, 3.791]], "O": [[6.73, 7.754, 8.556], [2.041, 3.093, 2.447], [4.429, 6.064, 0.047], [2.266, 0.407, 2.601], [6.175, 4.856, 9.396], [1.477, 5.123, 4.216], [6.997, 7.511, 0.17], [2.644, 7.413, 5.507], [7.547, 10.286, 6.584], [4.151, 6.668, 3.17], [4.393, 3.459, 7.406], [6.538, 10.403, 1.999], [4.333, 9.464, 9.32], [1.5, 8.009, 8.051], [9.554, 8.229, 8.032], [2.35, 0.105, 8.395], [9.932, 7.43, 0.128], [5.17, 0.678, 8.069], [4.6, 8.619, 1.132], [8.671, 8.385, 3.03], [0.597, 1.618, 10.988], [1.776, 4.591, 9.618], [10.882, 7.731, 5.604], [9.598, 2.182, 5.638], [1.707, 7.741, 10.929], [7.929, 4.977, 7.279], [4.875, 1.406, 2.706], [1.869, 5.491, 1.349], [7.902, 4.526, 4.425], [8.305, 4.728, 0.229], [6.953, 6.255, 2.664], [7.039, 2.411, 0.716], [3.735, 9.674, 3.822], [5.169, 4.153, 1.998], [7.262, 2.291, 6.547], [9.124, 2.493, 9.71], [11.009, 10.13, 1.968], [4.154, 3.821, 4.542], [8.036, 0.201, 4.307], [5.329, 6.263, 5.582], [9.165, 0.823, 0.912], [8.171, 7.075, 5.429], [0.594, 2.35, 7.935], [7.55, 10.141, 9.737], [1.322, 7.985, 3.025], [2.086, 5.103, 6.968], [9.759, 2.784, 2.659], [10.109, 0.1, 7.272], [1.618, 10.349, 5.931], [10.848, 4.164, 0.632], [5.099, 0.705, 0.201], [10.206, 6.154, 3.095], [4.701, 0.984, 5.436], [2.56, 10.611, 0.132], [6.206, 8.868, 4.163], [10.814, 0.015, 4.458], [3.789, 2.876, 10.745], [4.708, 9.032, 6.555], [0.067, 10.199, 9.974], [4.129, 6.466, 8.337], [2.147, 2.336, 5.555], [10.25, 5.431, 8.947], [10.353, 4.662, 6.322]], "Sn": [[9.125, 2.9, 0.712], [0.514, 4.285, 7.95], [4.46, 7.995, 4.781]]}}, "structure_relaxed_by_dft": {"cubic_cell_side_angstrom": 11.046, "positions_angstrom": {"Ga": [[8.452, 0.801, 6.17], [2.724, 6.923, 7.248], [8.504, 6.292, 3.751], [0.761, 10.951, 0.579], [1.053, 6.849, 4.533], [3.097, 3.852, 6.068], [5.224, 2.433, 1.126], [5.478, 2.049, 6.862], [8.628, 3.718, 5.909]], "In": [[6.107, 6.08, 7.46], [0.424, 1.26, 6.05], [3.168, 4.806, 2.883], [5.89, 4.954, 3.988], [9.615, 0.654, 2.953], [5.147, 7.778, 10.127], [0.142, 4.287, 2.813], [3.0, 7.299, 1.408], [9.544, 6.52, 6.896], [7.216, 0.326, 0.27], [10.565, 1.013, 9.199], [6.168, 9.771, 8.064], [3.765, 0.794, 9.711], [2.079, 9.287, 9.582], [4.011, 4.626, 9.453], [6.649, 8.326, 2.08], [10.458, 8.069, 1.988], [5.922, 11.031, 3.966], [0.391, 6.053, 10.691], [8.222, 4.303, 9.219], [0.079, 9.262, 7.068], [3.142, 1.827, 3.804], [4.019, 10.55, 1.684], [8.175, 9.079, 4.972], [3.503, 10.689, 6.712], [1.749, 3.287, 0.334], [6.407, 5.403, 0.669], [8.551, 8.289, 9.844], [1.457, 9.958, 3.801]], "O": [[6.738, 7.744, 8.541], [2.041, 3.077, 2.438], [4.42, 6.053, 0.05], [2.23, 0.399, 2.599], [6.167, 4.843, 9.383], [1.498, 5.097, 4.224], [6.995, 7.499, 0.162], [2.637, 7.425, 5.483], [7.541, 10.265, 6.584], [4.153, 6.664, 3.161], [4.376, 3.47, 7.403], [6.558, 10.397, 1.999], [4.317, 9.452, 9.302], [1.501, 8.017, 8.04], [9.566, 8.216, 8.035], [2.334, 0.125, 8.387], [9.914, 7.421, 0.129], [5.168, 0.686, 8.076], [4.605, 8.613, 1.131], [8.67, 8.352, 3.033], [0.603, 1.628, 10.977], [1.78, 4.59, 9.6], [10.858, 7.738, 5.588], [9.606, 2.175, 5.606], [1.697, 7.734, 10.918], [7.923, 4.972, 7.265], [4.854, 1.391, 2.7], [1.871, 5.48, 1.344], [7.899, 4.518, 4.407], [8.301, 4.722, 0.225], [6.948, 6.246, 2.654], [7.041, 2.414, 0.723], [3.743, 9.683, 3.816], [5.163, 4.145, 1.993], [7.266, 2.296, 6.555], [9.108, 2.482, 9.698], [10.977, 10.111, 1.981], [4.158, 3.804, 4.533], [8.009, 0.212, 4.309], [5.309, 6.248, 5.572], [9.168, 0.821, 0.91], [8.146, 7.071, 5.436], [0.573, 2.355, 7.927], [7.541, 10.129, 9.725], [1.337, 7.97, 3.008], [2.079, 5.123, 6.959], [9.746, 2.773, 2.669], [10.088, 0.103, 7.281], [1.619, 10.346, 5.93], [10.833, 4.166, 0.646], [5.102, 0.694, 0.191], [10.231, 6.144, 3.125], [4.692, 0.989, 5.437], [2.558, 10.609, 0.137], [6.212, 8.852, 4.158], [10.76, 11.004, 4.483], [3.788, 2.87, 10.726], [4.698, 9.013, 6.55], [0.065, 10.186, 9.978], [4.138, 6.467, 8.325], [2.127, 2.341, 5.547], [10.232, 5.424, 8.941], [10.353, 4.666, 6.302]], "Sn": [[9.123, 2.9, 0.714], [0.513, 4.291, 7.934], [4.461, 7.989, 4.765]]}}, "run_times": ["r²SCAN response to a field in our DFT code, 4 runs (96 to 104 atoms): 27 to 41 s each on one H100."]}